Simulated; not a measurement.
{"formula": "Hf2NiRuSb2", "space_group": "I-42d", "property": "infrared spectrum", "method": {"name": "r²SCAN, from the harmonic vibrations at Γ and the Born charges", "program": "dft", "known_error": "In our tests of r²SCAN on 200 measured infrared and Raman lines of 41 crystals, half of the frequencies were within 1.6% and nine in ten within 7%, soft ones worst, but no intensity was compared with a measurement."}, "notes": ["By symmetry, the optical modes are 2A1 + 4B1, seen in Raman spectra alone; 5B2 + 9E, seen in both Raman and infrared spectra; and 4A2, seen in neither.", "Only a few kinds of bond are examined in naming a mode's motion, so it may also stretch others.", "The lines are at their harmonic, transverse frequencies. Stability away from Γ wasn't calculated. Intensities are areas, averaged over directions and for a mole of the formula as it's written. A relative one has the largest as 100, and is null where symmetry forbids the line. Brackets give the direction of the field that is absorbed. Only the main shares of the kinetic energy are given.", "The values leave out spin–orbit coupling."], "caution": "The crystal's structure or ground state is in some doubt; see the notes after the results.", "structure": {"cell": {"a": 6.184, "c": 12.343}, "sites": [["Hf", "8d", 0.2479, 0.25, 0.125], ["Ni", "4a", 0, 0, 0], ["Ru", "4b", 0, 0, 0.5], ["Sb", "8d", 0.7551, 0.25, 0.125]], "relaxed_in": "r²SCAN", "starting_structure": "a calculated one from the Open Quantum Materials Database"}, "values": {"infrared_active_lines": 14, "strongest_line_cm-1": 213, "its_intensity_km_per_mol": 1009, "total_intensity_km_per_mol": 2165, "highest_polar_longitudinal_frequency_cm-1": 254, "lines": [{"frequency_cm-1": 81, "symmetry": "A2", "relative_intensity": null, "raman_active": false, "kinetic_energy": "Hf 63%, Sb 37%"}, {"frequency_cm-1": 99, "symmetry": "A1", "relative_intensity": null, "raman_active": true, "kinetic_energy": "Hf 62%, Sb 38%"}, {"frequency_cm-1": 100, "symmetry": "B2 (∥ c)", "relative_intensity": 0, "raman_active": true, "kinetic_energy": "Hf 70%, Sb 30%"}, {"frequency_cm-1": 101, "symmetry": "B1", "relative_intensity": null, "raman_active": true, "kinetic_energy": "Hf 73%, Sb 27%"}, {"frequency_cm-1": 102, "symmetry": "E (⊥ c)", "relative_intensity": 0, "raman_active": true, "kinetic_energy": "Hf 66%, Sb 33%"}, {"frequency_cm-1": 112, "symmetry": "A2", "relative_intensity": null, "raman_active": false, "kinetic_energy": "Hf 67%, Sb 33%"}, {"frequency_cm-1": 132, "symmetry": "E (⊥ c)", "relative_intensity": 0, "raman_active": true, "kinetic_energy": "Hf 95%"}, {"frequency_cm-1": 147, "symmetry": "E (⊥ c)", "relative_intensity": 0, "raman_active": true, "kinetic_energy": "Sb 77%, Ru 17%"}, {"frequency_cm-1": 153, "symmetry": "B2 (∥ c)", "relative_intensity": 0, "raman_active": true, "kinetic_energy": "Sb 36%, Ru 24%, Ni 21%"}, {"frequency_cm-1": 154, "symmetry": "E (⊥ c)", "relative_intensity": 0, "raman_active": true, "kinetic_energy": "Sb 41%, Hf 25%, Ru 17%"}, {"frequency_cm-1": 154, "symmetry": "B1", "relative_intensity": null, "raman_active": true, "kinetic_energy": "Sb 41%, Ni 24%, Ru 21%"}, {"frequency_cm-1": 167, "symmetry": "E (⊥ c)", "relative_intensity": 6, "raman_active": true, "kinetic_energy": "Sb 50%, Hf 46%"}, {"frequency_cm-1": 168, "symmetry": "B2 (∥ c)", "relative_intensity": 5, "raman_active": true, "kinetic_energy": "Sb 49%, Hf 46%"}, {"frequency_cm-1": 185, "symmetry": "A2", "relative_intensity": null, "raman_active": false, "kinetic_energy": "Sb 63%, Hf 37%"}, {"frequency_cm-1": 195, "symmetry": "A1", "relative_intensity": null, "raman_active": true, "kinetic_energy": "Sb 62%, Hf 38%"}, {"frequency_cm-1": 198, "symmetry": "E (⊥ c)", "relative_intensity": 1, "raman_active": true, "kinetic_energy": "Ni 61%, Ru 36%", "motion": "stretches Ni–Sb"}, {"frequency_cm-1": 205, "symmetry": "E (⊥ c)", "relative_intensity": 0, "raman_active": true, "kinetic_energy": "Ni 38%, Sb 27%, Ru 25%", "motion": "stretches Ni–Sb and Ru–Sb"}, {"frequency_cm-1": 206, "symmetry": "A2", "relative_intensity": null, "raman_active": false, "kinetic_energy": "Sb 67%, Hf 33%"}, {"frequency_cm-1": 209, "symmetry": "B2 (∥ c)", "relative_intensity": 7, "raman_active": true, "kinetic_energy": "Ni 60%, Sb 27%", "motion": "stretches Ni–Sb"}, {"frequency_cm-1": 210, "symmetry": "B1", "relative_intensity": null, "raman_active": true, "kinetic_energy": "Ni 50%, Sb 30%", "motion": "stretches Ni–Sb"}, {"frequency_cm-1": 213, "symmetry": "E (⊥ c)", "relative_intensity": 100, "raman_active": true, "kinetic_energy": "Ni 60%, Ru 21%", "motion": "stretches Ni–Sb"}, {"frequency_cm-1": 216, "symmetry": "B2 (∥ c)", "relative_intensity": 59, "raman_active": true, "kinetic_energy": "Ru 55%, Sb 26%", "motion": "stretches Ru–Sb"}, {"frequency_cm-1": 225, "symmetry": "E (⊥ c)", "relative_intensity": 34, "raman_active": true, "kinetic_energy": "Ru 67%, Sb 20%", "motion": "stretches Ru–Sb"}, {"frequency_cm-1": 231, "symmetry": "B1", "relative_intensity": null, "raman_active": true, "kinetic_energy": "Ru 71%, Ni 26%", "motion": "stretches Ru–Sb"}]}, "ground_state": {"method": "r²SCAN", "program": "dft", "energy_above_hull_meV_per_atom": 0, "magnetic_order": "none"}, "notes_on_the_results": {"notes": ["The Born charges, as means over directions and each element's atoms, are 3.11 for Hf, −3.41 for Ni, −6.23 for Ru and 1.71 for Sb.", "The remaining notes are on the crystal's structure and ground state.", "Without spin–orbit coupling, a narrow gap in r²SCAN of a compound of Sb, Te, Hg or Tl can be too wide as well as too narrow."]}, "run_times": {"this_property": ["r²SCAN DFPT Γ-point phonons, permittivity and Born charges with their ground state (12 atoms, 5×5×5 k-mesh, further k-points of its own for the field's response): 3.4 min on 16 vCPUs (Intel Xeon)."]}}